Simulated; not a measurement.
{"formula": "TeSe2", "space_group": "P2", "property": "effective masses", "method": {"name": "r²SCAN+rVV10 without spin–orbit coupling or phonons, as the bare bands' conductivity masses, averaged over each edge's carriers at 300 K", "program": "The DFT code and BoltzTraP2 26.3.1", "known_error": "In our tests against HSE06 with spin–orbit coupling, r²SCAN's mean masses were 8% off for the electrons of 12 semiconductors and 13% off for the holes of nine, which were mostly too light."}, "notes": ["A carrier's mass is the harmonic mean over directions.", "The distance to the next band is the least at one k-point, among the states within 0.1 eV of the edge.", "Spin–orbit coupling on its heavy atoms can change the masses markedly.", "Coordinates of k are in the reciprocal axes of the conventional cell.", "The remaining notes are on the crystal's structure and ground state.", "With spin–orbit coupling a gap in r²SCAN+rVV10 is usually too narrow, so it needn't be nearer the real one than the gap without."], "caution": "The crystal's structure or ground state is in some doubt; see the notes after the results.", "values": {"electron_mass_mₑ": 0.2, "electron_masses_by_direction_mₑ": {"at 19° from the normal to the bc plane": 0.14, "along b": 0.24, "at 19° from c": 0.28}, "electron_density_of_states_mass_mₑ": 0.3, "effective_density_of_conduction_states_at_300_K_per_cm3": 4e+18, "conduction_bottom_at": "near k = (0.5, 0.34, 0)", "distance_to_the_next_conduction_band_eV": 0.93, "hole_mass_mₑ": 0.43, "hole_masses_by_direction_mₑ": {"at 25° from the normal to the bc plane": 0.24, "along b": 0.66, "at 10° from [10−1]": 0.72}, "hole_density_of_states_mass_mₑ": 1.1, "effective_density_of_valence_states_at_300_K_per_cm3": 3e+19, "valence_top_at": "near k = (0.4, 0.5, −0.2)", "distance_to_the_next_valence_band_eV": 0.03}, "structure": {"cell": {"a": 5.321, "b": 4.374, "c": 7.537, "beta": 90.73}, "sites": [["Te", "2e", 0.3282, 0, 0.1357], ["Se", "1a", 0, 0.6249, 0], ["Se", "1b", 0, 0.1876, 0.5], ["Se", "2e", 0.334, 0.5198, 0.61]], "relaxed_in": "r²SCAN+rVV10", "starting_structure": "a calculated one from the Alexandria database"}, "ground_state": {"method": "r²SCAN+rVV10", "program": "dft", "energy_above_hull_meV_per_atom": 30, "magnetic_order": "none"}, "notes_on_the_results": {"notes": ["The remaining notes are on the crystal's structure and ground state.", "The crystal's relaxation moved far from the starting structure.", "The crystal's relaxation began in space group P1 with 6 atoms in the primitive cell, and ended within 0.03 Å of the higher symmetry of space group P2.", "The crystal lies 30 meV per atom above another structure of this formula, one from the Materials Project in space group C2.", "In r²SCAN+rVV10, a gap as narrow as this crystal's is often half the real one, or less."]}, "run_times": {"this_property": ["r²SCAN+rVV10 single point with band energies, 5 runs (6 atoms, 120 k-points): from 9 s (bands at 259 k-points) to 17 s (bands at 146 k-points) on 16 vCPUs (AMD EPYC), summing to 67 s.", "r²SCAN+rVV10 single point with band energies (6 atoms, 120 k-points, bands at 2 k-points): 10 s on 4 vCPUs (AMD EPYC).", "BoltzTraP2, band interpolation and Boltzmann transport (6 atoms, 4 bands, 655 irreducible k-points): 10 s on 4 vCPUs (AMD EPYC).", "Together these used 19 vCPU-minutes."]}}